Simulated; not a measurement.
{"formula": "NaTl2IrO6", "space_group": "R3", "property": "magnetic ground state among collinear orders", "method": {"name": "r²SCAN", "program": "dft", "known_error": "On oxides and halides that come out as metals without a U in our tests, it told rightly whether a magnet has a net moment or is an antiferromagnet in 25 of 44, and gave moments to 32 of 38 that have no magnetic order. Its competing phases and elements may have used any of our builds. Put on one zero, their energies agreed within 0.13 meV per atom in nine of ten, but about one magnetic run in fifty ended in another state."}, "notes": ["The moments are spins alone, and a site's is that within a sphere whose radius is about 0.4 of its atom's shortest bond. That holds only a third to three quarters of a 4d or 5d ion's spin.", "A label such as O1 counts that element's sites, in the structure's order.", "The values with spin–orbit coupling rest on a further run, with no atom moved and the spins started along c. All the others leave it out.", "Without a U, r²SCAN can turn an insulating oxide or halide with moments into a metal.", "The magnetic orders were compared without spin–orbit coupling, which is strong on Ir, and can change which is lowest.", "r²SCAN can give a metal moments that are too large, or that the real one lacks, and can choose the wrong order."], "caution": "Some of these results are doubtful; see the notes after them.", "structure": {"cell": {"a": 5.629, "c": 14.297}, "sites": [["Na", "3a", 0, 0, 0], ["Tl", "3a", 0, 0, 0.2234], ["Tl", "3a", 0, 0, 0.7329], ["Ir", "3a", 0, 0, 0.5104], ["O", "9b", 0.0155, 0.7362, 0.5943], ["O", "9b", 0.0638, 0.3563, 0.1054]], "relaxed_in": "r²SCAN", "starting_structure": "a calculated one from the Alexandria database"}, "values": {"magnetic_order": "ferromagnetic", "kind_of_order_is_decided_in_this_method": true, "net_moment_μB_per_formula_unit": 2.01, "magnetisation_T": 0.18, "site_moments_μB": {"Ir": 0.84, "O1": 0.1, "O2": 0.15}, "spin_polarisation_at_fermi_level_percent": -90, "with_spin_orbit": {"sizes_of_spin_moments_μB": {"Ir": 0.75}, "net_spin_moment_μB_per_formula_unit": 1.81}, "without_it_on_the_same_k_points": {"sizes_of_spin_moments_μB": {"Ir": 0.84}, "net_spin_moment_μB_per_formula_unit": 2.02}, "list_of_orders": [{"order": "parallel spins", "energy_meV_per_magnetic_atom": 0}, {"order": "spins opposed in none of the Ir–Ir pairs at 5.63 Å and all at 5.77 Å", "energy_meV_per_magnetic_atom": 9.8}, {"order": "spins opposed in 1/3 of the Ir–Ir pairs at 5.63 Å and 1/6 at 5.77 Å", "energy_meV_per_magnetic_atom": 31}, {"order": "spins opposed in 2/3 of the Ir–Ir pairs at 5.63 Å and 1/3 at 5.77 Å", "energy_meV_per_magnetic_atom": 70}]}, "ground_state": {"method": "r²SCAN", "program": "dft", "energy_above_hull_meV_per_atom": 30}, "notes_on_the_results": {"notes": ["By their coarse meshes of k-points, the list's energies can be several meV off.", "The polarisation is averaged over about 0.1 eV, and is negative since it favours the minority spin.", "This is the lowest state found from six collinear starts. The list's distances and energies, per Ir, are from rougher runs with fewer k-points, on the structure relaxed from parallel spins. With the two compared states relaxed and with the full k-points, the best other state lies 7.8 meV per Ir higher. The list leaves out further states, from +91 up.", "The Ir ions lie on a symmetry axis and, by a rough count from the net moment, may have their d level partly filled, and no run started from a Jahn–Teller distortion that alternates from ion to ion. So r²SCAN could have missed a gap that needs such a distortion, or an order of the orbitals or charges.", "It isn't a half-metal: the majority spin has a gap of 0.08 eV, but the Fermi level lies 0.16 eV above it.", "Spin–orbit coupling takes the ground state's density of states at the Fermi level from 0.09 to 0.13 per eV per atom."]}}